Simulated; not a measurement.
{"formula": "C13H8CuN7S", "space_group": "P2_1/m", "property": "one free layer's structure and bands, and the energy to peel it off the crystal", "method": {"name": "r²SCAN+rVV10, with HSE06 for the gap that is marked so", "program": "dft", "known_error": "In our tests its exfoliation energies lay within the wide scatter of measurements for three crystals and 35% under the one measurement for a fourth, the gaps of 11 monolayers were on average a fifth narrower than tunnelling spectra give on a substrate (which itself narrows them), and the ionisation energies of three dichalcogenides were within 0.15 eV of the usual values on a substrate, so that with the narrow gaps their affinities came out 0.4 to 0.6 eV too large, while wide-gap BN's ionisation energy was 1.5 eV too small. Those tests were all without HSE06."}, "notes": ["X lies along the layer's a, and Y along its b.", "The layer's values leave out spin–orbit coupling.", "The shortest contact between the crystal's layers is H–H.", "The layer was relaxed with about 14 Å of vacuum between its images, keeping its symmetry, and wasn't tested for distortions or unstable vibrations.", "The space group and the ground state are the bulk crystal's, as are the sizes of the errors in the later notes, though their warnings about the method hold for the layer too.", "The remaining notes are on the crystal's structure and ground state.", "r²SCAN+rVV10 puts Cu's and Ag's filled d levels too high, so such a compound's gap is typically 0.6 to 1.1 eV too narrow, and can close."], "caution": "Some of these results are doubtful; see the notes after them.", "structure": {"free_layer": {"layer_group_in_its_standard_setting": "p2_1/m11", "cell": {"a": 5.291, "b": 19.021, "gamma": 90.0}, "columns": ["element", "x", "y", "height_Å"], "atoms": [["Cu", 0.5869, 0.75, -3.097], ["Cu", 0.4131, 0.25, 3.097], ["C", 0.0734, 0.75, -4.435], ["C", 0.8822, 0.6217, -2.957], ["C", 0.8822, 0.8783, -2.957], ["C", 0.068, 0.5784, -2.447], ["C", 0.068, 0.9216, -2.447], ["C", 0.1157, 0.5786, -1.074], ["C", 0.1157, 0.9214, -1.074], ["C", 0.7777, 0.6617, -0.866], ["C", 0.7777, 0.8383, -0.866], ["C", 0.3197, 0.5366, -0.502], ["C", 0.3197, 0.9634, -0.502], ["C", 0.9603, 0.6205, -0.268], ["C", 0.9603, 0.8795, -0.268], ["C", 0.0397, 0.1205, 0.268], ["C", 0.0397, 0.3795, 0.268], ["C", 0.6803, 0.0366, 0.502], ["C", 0.6803, 0.4634, 0.502], ["C", 0.2223, 0.1617, 0.866], ["C", 0.2223, 0.3383, 0.866], ["C", 0.8843, 0.0786, 1.074], ["C", 0.8843, 0.4214, 1.074], ["C", 0.932, 0.0784, 2.447], ["C", 0.932, 0.4216, 2.447], ["C", 0.1178, 0.1217, 2.957], ["C", 0.1178, 0.3783, 2.957], ["C", 0.9266, 0.25, 4.435], ["N", 0.2572, 0.75, -3.778], ["N", 0.7418, 0.6653, -2.199], ["N", 0.7418, 0.8347, -2.199], ["N", 0.4624, 0.0021, -1.344], ["N", 0.4624, 0.4979, -1.344], ["N", 0.6454, 0.0393, -0.831], ["N", 0.6454, 0.4607, -0.831], ["N", 0.3546, 0.5393, 0.831], ["N", 0.3546, 0.9607, 0.831], ["N", 0.5376, 0.5021, 1.344], ["N", 0.5376, 0.9979, 1.344], ["N", 0.2582, 0.1653, 2.199], ["N", 0.2582, 0.3347, 2.199], ["N", 0.7428, 0.25, 3.778], ["H", 0.8459, 0.6239, -4.021], ["H", 0.8459, 0.8761, -4.021], ["H", 0.1776, 0.5455, -3.111], ["H", 0.1776, 0.9545, -3.111], ["H", 0.017, 0.1208, -0.807], ["H", 0.017, 0.3792, -0.807], ["H", 0.6534, 0.6938, -0.26], ["H", 0.6534, 0.8062, -0.26], ["H", 0.3466, 0.1938, 0.26], ["H", 0.3466, 0.3062, 0.26], ["H", 0.983, 0.6208, 0.807], ["H", 0.983, 0.8792, 0.807], ["H", 0.8224, 0.0456, 3.111], ["H", 0.8224, 0.4545, 3.111], ["H", 0.1541, 0.1239, 4.021], ["H", 0.1541, 0.3761, 4.021], ["S", 0.806, 0.75, -5.24], ["S", 0.194, 0.25, 5.24]], "relaxed_in": "r²SCAN+rVV10"}, "bulk_crystal": {"cell": {"a": 5.85, "b": 17.302, "c": 6.442, "beta": 105.61}, "sites": [["Cu", "2e", 0.0247, 0.25, 0.4538], ["C", "2e", 0.5755, 0.25, 0.6147], ["C", "4f", 0.0094, 0.038, 0.6731], ["C", "4f", 0.0179, 0.0801, 0.8719], ["C", "4f", 0.1751, 0.6512, 0.906], ["C", "4f", 0.189, 0.6111, 0.094], ["C", "4f", 0.2269, 0.1298, 0.2184], ["C", "4f", 0.2293, 0.0887, 0.0347], ["N", "2e", 0.7376, 0.25, 0.5397], ["N", "4f", 0.029, 0.1622, 0.2479], ["N", "4f", 0.2008, 0.534, 0.4771], ["N", "4f", 0.2107, 0.0047, 0.6534], ["H", "4f", 0.3324, 0.6767, 0.8758], ["H", "4f", 0.3579, 0.6039, 0.2126], ["H", "4f", 0.3879, 0.1372, 0.348], ["H", "4f", 0.3928, 0.0631, 0.02], ["S", "2e", 0.3566, 0.25, 0.7287]], "relaxed_in": "r²SCAN+rVV10", "starting_structure": "a measured one from the Crystallography Open Database"}}, "values": {"exfoliation_energy_meV_per_Å2": null, "exfoliation_energy_without_relaxing_the_layer_meV_per_Å2": 29.5, "layer_band_gap_eV": null, "layer_spacing_in_the_crystal_Å": 6.2, "shortest_contact_between_layers_Å": 2.57}, "ground_state": {"method": "r²SCAN+rVV10", "program": "dft", "energy_above_hull_meV_per_atom": 315, "magnetic_order": "none"}, "notes_on_the_results": {"notes": ["As the free layer relaxes it breaks or forms bonds (C–N goes from 1.34 to 5.27 Å), so it's no longer the crystal's layer. The state of the free layer is in doubt, since its cell was still changing at our limit on its steps. So the relaxed layer's figures are unreliable, and none is given as a value. Its structure is given as its runs left it.", "The layer changes its shape when it's freed, with atoms moving by up to 4.0 Å.", "Where the edges lie is less sure than the gap, since other valleys may come close.", "In HSE06, by the DFT code, at the same positions and without spin–orbit coupling, the layer's gap is 0.83 eV, direct or nearly so. The crystal's gap in HSE06 is 1.35 eV."]}, "run_times": {"this_property": ["r²SCAN+rVV10 single point, 7 runs (60 atoms): from 23 s (72 k-points) to 1.9 min (12 k-points, spin-polarised, cell with vacuum) on 16 vCPUs (AMD EPYC), summing to 6.7 min.", "r²SCAN+rVV10 relaxation in a fixed cell, 11 runs (60 atoms, 12 k-points, cell with vacuum): from 79 s (9 steps) to 5.6 min (30 steps) on 16 vCPUs (AMD EPYC), summing to 31 min.", "r²SCAN+rVV10 single point with band energies, 2 runs (60 atoms, 12 k-points, cell with vacuum): 60 s (bands at 20 k-points) and 65 s (bands at 30 k-points) on 16 vCPUs (AMD EPYC).", "HSE06 single point with band energies, 3 runs (60 atoms): from 33 s (20 k-points, bands at 4 k-points) to 2.3 min (4 k-points, bands at 9 k-points, cell with vacuum) on 32 vCPUs (AMD EPYC), summing to 3.8 min.", "HSE06 single point (60 atoms, 4 k-points, cell with vacuum): 48 s on 32 vCPUs (AMD EPYC).", "Together these used 13 vCPU-hours."]}}